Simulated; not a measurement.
{"formula": "Na3TbMo2O6", "space_group": "C2/m", "property": "relaxed structure and formation energy", "method": {"name": "r²SCAN+U (U = 2.7 eV on Mo)", "program": "our DFT code", "known_error": "On oxides and halides with a U in our tests, it missed measured formation enthalpies by 0.03 eV per atom and volumes by 1% on average."}, "notes": ["A learned potential took the relaxation's first steps, and DFT finished it. No distortion of lower symmetry was looked for, except any that an order of spins or orbitals brings, so the crystal may be unstable against one.", "The hull is built from a list of measured and predicted phases of these elements, in the same method. Most of those were relaxed by a learned potential and then loosely by DFT, which in a few left the potential's cell as it was.", "The energies of the metals with a U, and of O₂, F₂ and Cl₂, each have a shift that is fitted to measured formation enthalpies.", "A label such as Na1 counts that element's sites, in the structure's order.", "Our list of phases has no other structure of this formula, so none was compared.", "Tb is calculated as trivalent, with its 4f electrons held in the core, so their moment and levels are left out. Its PAW file is pslibrary's, regenerated with an added f projector that was set by agreement with VASP.", "The gap in r²SCAN+U may be too narrow, but a U on Mo or W can also open a gap in a crystal that is really a metal.", "r²SCAN+U can choose the wrong magnetic order, or give one to a crystal that really has none."], "caution": "Some of these results are doubtful; see the notes after them.", "structure": {"cell": {"a": 5.611, "b": 9.718, "c": 5.771, "beta": 108.78}, "sites": [["Na", "2a", 0, 0, 0], ["Na", "4g", 0, 0.3286, 0], ["Tb", "2d", 0, 0.5, 0.5], ["Mo", "4h", 0, 0.1664, 0.5], ["O", "4i", 0.2251, 0, 0.7161], ["O", "8j", 0.2441, 0.3266, 0.7139]], "relaxed_in": "r²SCAN+U (U = 2.7 eV on Mo)", "before_relaxation": {"source": "a calculated one from the Alexandria database", "space_group": "C2/m", "cell": {"a": 5.721, "b": 9.916, "c": 5.851, "beta": 108.91}, "sites": [["Na", "2a", 0, 0, 0], ["Na", "4g", 0, 0.3279, 0], ["Tb", "2d", 0, 0.5, 0.5], ["Mo", "4h", 0, 0.1665, 0.5], ["O", "4i", 0.225, 0, 0.7129], ["O", "8j", 0.2426, 0.3272, 0.711]]}}, "values": {"formation_energy_eV_per_atom": -2.345, "energy_above_hull_meV_per_atom": 15, "band_gap_eV": 3.64, "gap_is_direct": false, "least_direct_gap_eV": 3.78, "density_g_per_cm3": 5.75, "volume_Å3_per_atom": 12.41, "magnetic_order_without_4f_moments": "antiferromagnetic", "kind_of_order_is_decided_in_this_method": true, "net_moment_without_4f_moments_μB_per_formula_unit": 0.0, "dimensions_of_bonding": 3, "is_polar": false, "nearest_neighbours_Å": {"Mo–O": 2.17, "Tb–O": 2.27, "Na–O": 2.35}, "neighbours": {"Na1": "6 O (2 at 2.37 and 4 at 2.47 Å) [NaO₆ octahedron, angles 82 to 98°]", "Na2": "6 O (2 at 2.35, 2 at 2.46 and 2 at 2.49 Å) [NaO₆ octahedron, angles 82 to 100°]", "Tb": "6 O at 2.27 Å [TbO₆ octahedron, angles 84 to 96°]", "Mo": "6 O (2 at 2.17 and 4 at 2.18 Å) [MoO₆ octahedron, angles 84 to 94°]", "O1": "2 Mo at 2.18 Å, 1 Tb at 2.27 Å and 3 Na (1 at 2.37 and 2 at 2.49 Å)", "O2": "2 Mo at 2.17 and 2.18 Å, 1 Tb at 2.27 Å and 3 Na (1 at 2.35, 1 at 2.46 and 1 at 2.47 Å)"}, "shortest_distances_of_other_pairs_Å": {"Na–Na": 3.19, "Mo–Mo": 3.23, "Tb–Mo": 3.24, "Na–Mo": 3.29, "Na–Tb": 3.31}, "lowest_mixture_of_other_formulas": [{"formula": "NaMoO2", "space_group": "R-3m", "share_of_atoms": 0.667, "formation_energy_eV_per_atom": -1.982, "structure_is_from": "the Materials Project"}, {"formula": "NaTbO2", "space_group": "I4_1/amd", "share_of_atoms": 0.333, "formation_energy_eV_per_atom": -3.116, "structure_is_from": "the Materials Project"}], "energy_above_that_mixture_meV_per_atom": 15}, "notes_on_the_results": {"notes": ["The formation energy is relative to bcc Na, hcp Tb (with weak ferromagnetic 5d moments in r²SCAN+U; another order or stacking of that metal may lie slightly lower), Mo's fitted energy and O₂'s fitted energy.", "Formation energies here have false steps from one lanthanide to the next. In our tests against measurement, and relative to La₂O₃, the sesquioxides in plain r²SCAN are bound too weakly by 0.4 eV for each Pr, 0.25 for Nd and 0.1 for Sm, and too strongly for Tb to Tm. The energy above the hull mostly cancels these steps. These calculations overstate the lanthanides' contraction. In our r²SCAN tests against measured cells, insulators' volumes were typically 2% too large with Pr or Nd and 1 to 2% too small with Dy to Tm, against 0.5% too large with Y, La or Lu.", "Occupations of the d shells' natural orbitals, out of 1 for each spin, with U = 2.7 eV on Mo: Mo, majority 0.98 × 3, 0.30 × 2 and minority 0.26 × 2, 0.11 × 3.", "The band gap is indirect, from the zone-boundary point k = (0, 1, 0) to Γ. The least direct gap lies at Γ. Here k is in the reciprocal axes of the conventional cell.", "A U works against bonds between atoms of Mo or W, and favours moments in their place: in our tests with r²SCAN, it removed the pairs of MoO₂'s measured structure, and took the real La₂Mo₂O₇ from 9 to 67 meV per atom above the hull. Here such atoms have moments and lie near enough to bond, so those moments, the structure and any gap may be false, and the crystal may seem more stable than it is."]}, "run_times": {"relaxation_and_ground_state": ["The learned potential PET-OMat, first guess at the structure, which DFT may not use (12 atoms): 9 s on 4 vCPUs (AMD EPYC).", "Our DFT code, r²SCAN+U single point, 10 runs: from 6 s (12 atoms, 4×4×4 k-mesh, light settings) to 37 s (24 atoms, 32 k-points, spin-polarised, light settings) on 4 vCPUs (AMD EPYC), summing to 3.6 min.", "Our DFT code, r²SCAN+U single point, 7 runs: from 8 s (12 atoms, 4×4×4 k-mesh, light settings) to 30 s (12 atoms, 256 k-points, spin-polarised) on 16 vCPUs, summing to 86 s.", "Our DFT code, r²SCAN+U relaxation, 2 runs (12 atoms, 4×4×4 k-mesh, spin-polarised, 5 steps): 20 to 29 s each on 16 vCPUs (AMD EPYC).", "Our DFT code, r²SCAN+U single point with band energies, 2 runs (12 atoms, 256 k-points, spin-polarised): 15 s (bands at 10 k-points) and 27 s (bands at 135 k-points) on 16 vCPUs (AMD EPYC).", "Together these used 62 vCPU-minutes."]}}